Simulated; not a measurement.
{"formula": "FeSeS", "space_group": "P2_13", "property": "band gap", "method": {"name": "HSE06, without phonons or spin–orbit coupling, but for the values that name the coupling", "program": "dft", "known_error": "In our tests on eight compounds of Cr, Fe, Co or Ni without moments, HSE06's gap was always wider than the measured one, by 0.5 to 2.3 eV, about as much as it lay above plain r²SCAN's."}, "notes": ["If this gap lies between the filled and the empty d levels of Fe, HSE06 may overstate it, since in pyrite it sets such levels over 1 eV farther apart than GW does (Zhang and Jiang, 2021, Front. Chem. 9, 747972)."], "values": {"band_gap_eV": 1.84, "gap_type": "direct", "valence_top_at": "Γ", "conduction_bottom_at": "Γ", "least_direct_gap_eV": 1.84, "band_gap_with_spin_orbit_eV": 1.83}, "structure": {"cell": {"a": 5.589}, "sites": [["Fe", "4a", 0.2589, 0.2589, 0.2589], ["Se", "4a", 0.629, 0.629, 0.629], ["S", "4a", 0.8677, 0.8677, 0.8677]], "relaxed_in": "r²SCAN", "starting_structure": "a calculated one from the Open Quantum Materials Database"}, "ground_state": {"method": "r²SCAN", "program": "dft", "energy_above_hull_meV_per_atom": 52, "band_gap_eV": 0.64, "magnetic_order": "none"}, "notes_on_the_results": {"notes": ["The gap with spin–orbit coupling is HSE06's, less the 0.01 eV that the coupling takes from the gap in r²SCAN on this structure.", "The remaining notes are on the crystal's structure and ground state.", "Another structure of this formula, one from Alexandria in space group P2_1/c, lies 25 meV per atom below the crystal."]}, "run_times": {"this_property": ["HSE06 single point with band energies (12 atoms, 5×5×5 k-mesh, bands at 4 k-points): 21 s on 16 vCPUs (AMD EPYC).", "r²SCAN+SOC single point with band energies (12 atoms, 5×5×5 k-mesh, with a search for the band edges over many further k-points): 37 s on 16 vCPUs (Intel Xeon).", "Together these used 15 vCPU-minutes.", "Of these, the runs added for a study of the band edges with spin–orbit coupling (methods run: r²SCAN+SOC) used 9.9 vCPU-minutes.", "A calculation may also rest on runs that weren't added for it."]}}